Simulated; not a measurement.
{"formula": "AgVF6", "space_group": "R-3m", "property": "relaxed structure and formation energy", "method": {"name": "r²SCAN", "program": "dft", "known_error": "On oxides and halides in our tests, it missed measured formation enthalpies by 0.07 eV per atom and volumes by 1% on average. Its competing phases and elements may have used any of our builds. Put on one zero, their energies agreed within 0.13 meV per atom in nine of ten, but about one magnetic run in fifty ended in another state."}, "notes": ["A learned potential took the relaxation's first steps, and DFT finished it. No distortion of lower symmetry was looked for, except any that an order of spins or orbitals brings, so the crystal may be unstable against one.", "The hull is built from a list of measured and predicted phases of these elements, in the same method. Most of those were relaxed by a learned potential and then loosely by DFT, which in a few left the potential's cell as it was.", "In our tests the cohesive energies of 22 transition metals missed by 0.4 eV per atom on average, and a compound carries its elements' errors in proportion.", "The formation energy is relative to fcc Ag, bcc V and F₂ molecules.", "r²SCAN puts Cu's and Ag's filled d levels too high, so such a compound's gap is typically 1 to 2 eV too narrow, and can close."], "values": {"formation_energy_eV_per_atom": -2.533, "energy_above_hull_meV_per_atom": 24, "cohesive_energy_eV_per_atom": 4.13, "band_gap_eV": 1.66, "gap_is_direct": true, "least_direct_gap_eV": 1.66, "density_g_per_cm3": 4.54, "volume_Å3_per_atom": 12.48, "magnetic_order": "none", "dimensions_of_bonding": 3, "is_polar": false, "nearest_neighbours_Å": {"V–F": 1.78, "Ag–F": 2.64}, "neighbours": {"Ag": "12 F (6 at 2.64 and 6 at 2.81 Å)", "V": "6 F at 1.78 Å [VF₆ octahedron]", "F": "1 V at 1.78 Å and 2 Ag at 2.64 and 2.81 Å"}, "shortest_distances_of_other_pairs_Å": {"Ag–V": 3.46}, "lowest_mixture_of_other_formulas": [{"formula": "AgV2F12", "space_group": "P-1", "share_of_atoms": 0.625, "formation_energy_eV_per_atom": -2.613, "structure_is_by_analogy": true}, {"formula": "Ag2VF6", "space_group": "P-1", "share_of_atoms": 0.375, "formation_energy_eV_per_atom": -2.306, "structure_is_from": "our own calculations"}], "energy_above_that_mixture_meV_per_atom": -35}, "structure": {"cell": {"a": 7.071, "c": 6.917}, "sites": [["Ag", "3a", 0, 0, 0], ["V", "3b", 0, 0, 0.5], ["F", "18h", 0.1178, 0.8822, 0.6514]], "relaxed_in": "r²SCAN", "before_relaxation": {"source": "a calculated one from the Alexandria database", "space_group": "R-3m", "cell": {"a": 7.237, "c": 7.234}, "sites": [["Ag", "3a", 0, 0, 0], ["V", "3b", 0, 0, 0.5], ["F", "18h", 0.1175, 0.8825, 0.6474]]}}, "notes_on_the_results": {"notes": ["Through its 12 F, Ag shares faces with 2 V, edges with 6 Ag, and corners with 6 V. Through its 6 F, V shares faces with 2 Ag, and corners with 6 Ag.", "The crystal lies 24 meV per atom above another structure of this formula, one from Alexandria in space group R-3. That structure has a formation energy of −2.557 eV per atom and 13.9 Å³ per atom, and is listed with 8 atoms in its primitive cell. On its own mesh of k-points, that structure's gap is 1.2 eV in r²SCAN.", "No moments survive from a start with parallel spins.", "The band gap is direct, at a point near k = (0, 0.94, 0.16). The valence bands are as high at the zone-boundary point k = (0, 1, 0.5), to within 0.01 eV. Here k is in the reciprocal axes of the conventional cell."]}, "run_times": {"relaxation_and_ground_state": ["The learned potential PET-OMat, first guess at the structure, which DFT may not use (8 atoms): 9 s on 4 vCPUs (AMD EPYC).", "r²SCAN single point (8 atoms, 100 k-points, spin-polarised): 17 s on 4 vCPUs (Intel Xeon).", "r²SCAN relaxation, 2 runs (8 atoms): 9 s (100 k-points, 7 steps) and 17 s (432 k-points, 2 steps) on 4 vCPUs (Intel Xeon).", "r²SCAN single point with band energies, 2 runs (8 atoms, 100 k-points): 7 s (bands at 36 k-points) and 18 s (bands at 83 k-points) on 4 vCPUs (Intel Xeon).", "Together these used 5.1 vCPU-minutes."]}}